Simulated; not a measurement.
{"material": "amorphous SiO₂/largely crystalline HfO₂ with an oxide layer of 50% Dy and 50% Nb", "family": "dipole layers between amorphous silica and largely crystalline hafnia", "design": {"dopant": "Dy", "codopant": "Nb", "share": 50}, "added_cations_1e14_per_cm2": {"Dy": 3.63, "Nb": 3.63}, "method": "Learned potentials made this structure. NEP89 quenched the two films, and PET-MAD relaxed them, and then, with every mass set to 25 u, melted the middle of the stack at 5000 K, held it at 3200 K for 4.5 ps, cooled it to 1400 K in 9 ps and then to 100 K, and relaxed it. r²SCAN in our DFT code at 500 eV (PAW, Γ point, dipole correction) then relaxed it for up to 12 steps, towards 0.12 eV/Å. Atoms tagged 0 stayed where the potentials put them, and those tagged 2 moved as one body. The undoped stacks' and crystalline oxides' values were calculated beforehand in our DFT code, with the same PAW files. A threshold shift is the vacuum step of a blank, which is the same stack with a layer of HfO₂, less this stack's. The learned potential is poor for open 4f shells, so it melted Y in place of Dy, and only the DFT relaxation tells the two apart. There Dy is trivalent, with its 4f electrons held in the core, so their levels are left out of the gap.", "check_against_measurements": "This method missed its check: for six elements, differences between mean shifts were 0.32 V off, where 0.25 was allowed and predicting no change gives 0.44. That supports a large change's direction, and not its size. The other quantities are unchecked. Measured with Dy alone, in other stacks: about −0.25 V from a 1 nm cap, of which an unknown share reached the interface (Van Elshocht et al., Journal of Vacuum Science and Technology B 27, 209, 2009). No measured shift was compared for Nb.", "limits": "There is no silicon channel, gate metal or fixed charge, and the layer was put at the interface by hand. The potentials have no explicit long-range electrostatics. PET-MAD's energies favour large dipoles more than r²SCAN's do, so it probably exaggerates differences between layers. The slab's free faces can set its gap. The melt's height is fixed by an assumed volume for each oxide, which the added thickness mostly repeats.", "note": "This is one small glass. Its step scatters from glass to glass by 0.6 to 1.2 V, depending on the layer, so only the mean of many is a prediction. A state's shares are as our DFT code divides it among the atoms, and another division would give other shares.", "caution": "Some of these results are doubtful; see the notes after them.", "zero_of_the_shifts": "The blank only adds HfO₂ to HfO₂, which should shift nothing, yet its vacuum step lies 0.26 ± 0.05 V from that of the stack with no layer, for an unknown cause. So the zero of these shifts is unsure by about that much, and those from the blank were mostly more negative than the measured ones.", "threshold_shift_of_all_cells_V": {"mean": -0.308, "standard_error": 0.074, "cells": 126, "mean_from_the_stack_with_no_layer": -0.041}, "r2SCAN": {"vacuum_step_hafnia_less_silica_eV": 0.156, "slab_gap_eV": 2.206, "highest_filled_state_shares": {"O": 0.96, "Si": 0.0, "Hf": 0.04, "Dy": 0.0, "Nb": 0.0}, "lowest_empty_state_shares": {"O": 0.3, "Si": 0.01, "Hf": 0.03, "Dy": 0.01, "Nb": 0.65}, "threshold_shift_V": -1.106, "largest_force_left_eV_per_angstrom": 0.115, "dopants": {"Dy": {"effective_coordination_number": 5.25, "oxygen_bond_angstrom": 2.263, "share_of_its_oxygens_on_Si": 0.3, "share_of_its_oxygens_on_Hf": 0.55}, "Nb": {"effective_coordination_number": 4.22, "oxygen_bond_angstrom": 1.905, "share_of_its_oxygens_on_Si": 0.18, "share_of_its_oxygens_on_Hf": 0.65}}, "Si_O_Si_bridges": 43, "oxygens_on_one_Si": 10, "O_O_bonds": 0}, "structure_from_the_learned_potentials": {"cell_angstrom": [10.5, 10.5, 29.0], "elements": "O O O O Si O O Si O O O Si O O Si O O Si O O O O O O O O O O Si O Si O Si O O Si O Si O O O O Si O Si O O Si O O Si Si Si O O Si O O O O O Si Si O Si Si O Si Si Si O O O O O O O O O O Hf Hf Hf Hf Hf O Hf O O Hf Hf O O O O O O O O Hf O O O Hf Hf O Hf O O Hf Hf O Hf O O Hf O O O O O O Hf O O Hf Hf Hf O O Hf Hf Hf O Hf O O O O O O O O O O O Dy Nb Dy O Dy O O Nb O O Nb Dy O O O Nb O O O O O O", "tags": "010000101011000010001100101101100111011101101010101010001111111000110110212121212221211122121222221122121221111222212111122112112111222211111221111111111111111111111111", "positions_angstrom": [[1.927, 1.31, 7.428], [7.108, 6.462, 12.293], [3.949, 4.829, 5.656], [0.362, 1.265, 5.307], [1.901, 1.433, 5.795], [4.692, 8.739, 5.172], [3.596, 2.162, 13.775], [2.369, 4.428, 5.786], [9.827, 8.224, 14.192], [0.579, 6.617, 7.23], [9.617, 6.444, 11.624], [3.472, 5.027, 11.872], [9.398, 4.539, 7.008], [5.057, 4.369, 7.857], [8.849, 8.543, 5.852], [2.846, 0.21, 5.28], [8.075, 8.842, 12.028], [0.757, 1.27, 8.544], [10.086, 7.746, 5.131], [2.122, 8.178, 5.651], [0.334, 9.224, 11.744], [6.875, 8.156, 16.439], [7.41, 8.107, 5.219], [7.438, 3.297, 8.233], [5.604, 2.606, 9.953], [5.612, 6.641, 6.466], [4.86, 8.165, 9.567], [10.482, 8.21, 9.377], [5.364, 5.053, 6.426], [0.453, 1.188, 14.433], [3.027, 1.336, 12.524], [6.166, 9.104, 7.29], [8.04, 3.655, 6.756], [1.724, 2.002, 11.857], [10.332, 5.175, 9.326], [8.939, 8.479, 9.011], [9.86, 1.13, 7.74], [0.973, 9.109, 10.259], [4.219, 1.039, 11.467], [0.839, 2.622, 9.464], [2.357, 2.89, 5.233], [8.582, 9.939, 9.718], [8.168, 7.335, 11.472], [6.804, 4.389, 5.945], [1.508, 3.195, 10.822], [1.598, 4.3, 7.242], [4.778, 4.298, 12.567], [5.981, 8.136, 5.983], [6.8, 0.61, 11.236], [1.528, 5.65, 5.032], [5.465, 1.061, 10.427], [9.491, 1.085, 6.152], [6.09, 3.807, 8.965], [8.904, 10.156, 5.701], [3.611, 9.394, 7.478], [0.962, 7.053, 5.713], [2.881, 4.009, 10.706], [8.539, 4.046, 11.276], [8.023, 7.406, 9.844], [1.095, 0.062, 9.562], [6.359, 5.019, 9.96], [8.213, 10.304, 11.298], [3.812, 7.811, 10.762], [8.875, 8.168, 7.426], [4.966, 9.235, 8.369], [0.256, 5.11, 7.746], [4.016, 6.239, 10.953], [9.779, 4.98, 10.833], [3.306, 9.262, 5.879], [3.167, 9.095, 13.464], [5.209, 0.157, 9.133], [8.444, 2.309, 5.932], [2.595, 6.538, 23.906], [2.403, 10.411, 20.178], [2.59, 1.289, 23.909], [3.766, 7.439, 16.136], [6.092, 8.979, 23.965], [9.704, 4.692, 14.378], [4.34, 1.329, 21.955], [9.15, 10.353, 14.939], [9.593, 5.167, 22.435], [4.343, 2.582, 23.539], [0.844, 7.831, 23.536], [6.642, 4.64, 11.828], [7.841, 7.832, 23.536], [8.719, 2.671, 15.892], [0.774, 6.521, 19.847], [6.338, 4.683, 20.274], [7.842, 1.331, 21.954], [0.843, 2.581, 23.537], [0.708, 1.245, 19.941], [2.593, 8.979, 23.968], [8.03, 4.676, 17.914], [0.844, 4.053, 22.148], [0.839, 1.33, 21.953], [2.593, 3.73, 23.966], [9.591, 6.536, 23.907], [7.84, 6.581, 21.952], [3.22, 4.725, 17.578], [9.173, 8.693, 16.156], [6.091, 6.538, 23.907], [9.593, 3.727, 23.96], [7.612, 8.187, 18.968], [2.595, 10.417, 22.44], [9.776, 4.748, 16.393], [6.092, 1.289, 23.909], [6.092, 5.168, 22.436], [0.338, 8.358, 19.502], [9.51, 0.181, 20.26], [7.704, 0.048, 19.237], [4.304, 0.906, 19.357], [7.842, 9.304, 22.149], [6.093, 10.418, 22.439], [9.593, 8.976, 23.96], [6.093, 3.729, 23.963], [8.224, 3.933, 19.789], [4.34, 6.579, 21.95], [0.522, 5.451, 18.108], [4.022, 8.497, 12.208], [10.397, 3.033, 19.53], [0.568, 8.886, 16.673], [4.342, 4.052, 22.149], [4.342, 7.83, 23.537], [9.221, 0.65, 12.289], [0.774, 0.679, 17.972], [7.843, 2.582, 23.537], [10.072, 1.21, 16.356], [4.536, 4.704, 19.345], [4.343, 9.302, 22.15], [2.532, 5.116, 20.127], [1.533, 3.704, 18.458], [1.667, 9.313, 18.325], [9.594, 10.417, 22.437], [0.846, 9.304, 22.15], [2.593, 5.167, 22.436], [7.842, 4.054, 22.148], [5.946, 0.046, 20.307], [4.982, 2.851, 18.737], [5.923, 1.293, 15.273], [9.575, 5.392, 20.328], [1.096, 5.936, 15.71], [9.593, 1.285, 23.909], [0.842, 6.578, 21.952], [7.0, 3.066, 13.215], [1.769, 8.372, 13.886], [2.328, 10.435, 12.931], [0.619, 6.378, 13.627], [0.131, 9.893, 13.558], [6.645, 2.488, 17.142], [6.024, 0.499, 17.89], [5.102, 9.574, 16.374], [2.431, 5.521, 12.945], [2.392, 7.342, 18.482], [5.382, 2.729, 14.274], [4.195, 9.634, 14.515], [2.57, 2.3, 19.403], [7.202, 6.878, 17.8], [9.197, 2.708, 13.509], [8.729, 10.367, 17.384], [5.525, 6.124, 18.242], [2.354, 8.292, 10.262], [2.552, 6.378, 16.863], [3.574, 10.114, 17.915], [8.921, 6.68, 16.671], [7.843, 2.104, 19.031], [5.518, 3.865, 15.644], [0.448, 4.162, 11.623], [0.58, 3.146, 16.769]]}, "structure_after_r2SCAN": {"cell_angstrom": [10.5, 10.5, 29.0], "elements": "O O O O Si O O Si O O O Si O O Si O O Si O O O O O O O O O O Si O Si O Si O O Si O Si O O O O Si O Si O O Si O O Si Si Si O O Si O O O O O Si Si O Si Si O Si Si Si O O O O O O O O O O Hf Hf Hf Hf Hf O Hf O O Hf Hf O O O O O O O O Hf O O O Hf Hf O Hf O O Hf Hf O Hf O O Hf O O O O O O Hf O O Hf Hf Hf O O Hf Hf Hf O Hf O O O O O O O O O O O Dy Nb Dy O Dy O O Nb O O Nb Dy O O O Nb O O O O O O", "tags": "010000101011000010001100101101100111011101101010101010001111111000110110212121212221211122121222221122121221111222212111122112112111222211111221111111111111111111111111", "positions_angstrom": [[1.927, 1.31, 7.428], [7.201, 6.357, 12.305], [3.949, 4.829, 5.656], [0.362, 1.265, 5.307], [1.901, 1.433, 5.795], [4.692, 8.739, 5.172], [3.649, 1.972, 13.806], [2.369, 4.428, 5.786], [9.906, 7.885, 14.043], [0.579, 6.617, 7.23], [9.677, 6.37, 11.602], [3.597, 4.913, 11.764], [9.398, 4.539, 7.008], [5.057, 4.369, 7.857], [8.849, 8.543, 5.852], [2.846, 0.21, 5.28], [8.095, 8.774, 12.003], [0.757, 1.27, 8.544], [10.086, 7.746, 5.131], [2.122, 8.178, 5.651], [0.348, 9.082, 11.627], [7.101, 7.709, 16.242], [7.41, 8.107, 5.219], [7.438, 3.297, 8.233], [5.652, 2.575, 9.925], [5.612, 6.641, 6.466], [4.93, 8.114, 9.514], [10.549, 8.17, 9.275], [5.364, 5.053, 6.426], [0.669, 0.781, 14.358], [3.051, 1.225, 12.52], [6.166, 9.104, 7.29], [8.04, 3.655, 6.756], [1.73, 1.957, 11.931], [10.383, 5.157, 9.31], [8.984, 8.419, 9.008], [9.86, 1.13, 7.74], [1.037, 9.056, 10.17], [4.277, 1.062, 11.468], [0.837, 2.582, 9.506], [2.357, 2.89, 5.233], [8.605, 9.871, 9.684], [8.234, 7.257, 11.478], [6.804, 4.389, 5.945], [1.561, 3.126, 10.85], [1.598, 4.3, 7.242], [4.89, 4.174, 12.455], [5.981, 8.136, 5.983], [6.816, 0.527, 11.191], [1.528, 5.65, 5.032], [5.495, 1.042, 10.41], [9.491, 1.085, 6.152], [6.097, 3.808, 8.969], [8.904, 10.156, 5.701], [3.611, 9.394, 7.478], [0.962, 7.053, 5.713], [2.972, 3.844, 10.662], [8.637, 3.94, 11.185], [8.102, 7.327, 9.844], [1.125, 0.033, 9.522], [6.403, 4.989, 9.986], [8.236, 10.232, 11.257], [3.868, 7.694, 10.673], [8.875, 8.168, 7.426], [4.966, 9.235, 8.369], [0.256, 5.11, 7.746], [4.011, 6.11, 10.751], [9.843, 4.922, 10.807], [3.306, 9.262, 5.879], [3.239, 8.931, 13.351], [5.168, 0.152, 9.125], [8.444, 2.309, 5.932], [2.873, 6.011, 23.683], [2.666, 9.926, 19.948], [2.869, 0.762, 23.686], [4.094, 6.975, 15.824], [6.371, 8.451, 23.741], [9.863, 4.388, 14.263], [4.618, 0.802, 21.731], [9.238, 10.043, 14.779], [9.872, 4.64, 22.211], [4.621, 2.055, 23.315], [1.122, 7.304, 23.313], [6.777, 4.521, 11.831], [8.12, 7.304, 23.313], [8.925, 2.312, 15.763], [1.053, 6.026, 19.628], [6.602, 4.223, 20.06], [8.12, 0.804, 21.73], [1.122, 2.054, 23.314], [0.99, 0.785, 19.742], [2.872, 8.452, 23.745], [8.278, 4.296, 17.74], [1.123, 3.525, 21.925], [1.117, 0.803, 21.729], [2.872, 3.203, 23.743], [9.87, 6.008, 23.683], [8.118, 6.054, 21.728], [3.496, 4.236, 17.367], [9.272, 8.334, 15.987], [6.37, 6.011, 23.683], [9.872, 3.2, 23.736], [7.884, 7.763, 18.756], [2.874, 9.89, 22.216], [9.998, 4.362, 16.281], [6.371, 0.762, 23.686], [6.371, 4.64, 22.212], [0.626, 7.862, 19.274], [9.799, -0.31, 20.036], [7.972, -0.376, 19.1], [4.554, 0.416, 19.144], [8.121, 8.777, 21.925], [6.371, 9.891, 22.215], [9.872, 8.448, 23.736], [6.372, 3.202, 23.74], [8.473, 3.494, 19.598], [4.619, 6.052, 21.726], [0.777, 4.955, 17.907], [4.133, 8.284, 12.151], [10.663, 2.548, 19.293], [0.678, 8.593, 16.441], [4.621, 3.525, 21.926], [4.621, 7.302, 23.313], [9.276, 0.562, 12.184], [1.046, 0.258, 17.769], [8.122, 2.055, 23.314], [10.288, 0.809, 16.237], [4.787, 4.24, 19.152], [4.621, 8.775, 21.926], [2.792, 4.649, 19.9], [1.8, 3.212, 18.212], [1.882, 8.856, 18.072], [9.873, 9.89, 22.213], [1.125, 8.776, 21.927], [2.872, 4.64, 22.213], [8.121, 3.527, 21.924], [6.197, -0.452, 20.088], [5.251, 2.39, 18.567], [6.132, 0.964, 15.017], [9.863, 4.9, 20.111], [1.361, 5.562, 15.54], [9.872, 0.758, 23.686], [1.12, 6.051, 21.729], [7.12, 2.908, 13.142], [1.831, 8.198, 13.75], [2.445, 10.241, 12.704], [0.723, 6.078, 13.535], [0.232, 9.579, 13.476], [6.864, 2.014, 16.97], [6.206, 0.05, 17.678], [5.306, 9.105, 16.189], [2.622, 5.436, 12.879], [2.638, 6.884, 18.154], [5.503, 2.442, 14.173], [4.181, 9.474, 14.475], [2.841, 1.826, 19.177], [7.452, 6.432, 17.625], [9.259, 2.408, 13.504], [8.895, 10.022, 17.221], [5.768, 5.683, 18.055], [2.437, 8.27, 10.187], [2.905, 5.898, 16.587], [3.799, 9.608, 17.699], [9.176, 6.296, 16.494], [8.081, 1.669, 18.844], [5.689, 3.486, 15.594], [0.572, 4.2, 11.594], [0.815, 2.712, 16.538]]}, "notes_on_the_results": {"known_limit": "Where our DFT code holds a lanthanide's 4f shell in the core, it uses pslibrary's PAW files with an added f projector. That projector was set by agreement with VASP, so a repeat in VASP isn't wholly independent. "}, "run_times": ["melt and quench of 2 cells with the learned potential PET-MAD, 64 runs (168 atoms): 1,987 to 5,715 s each on 4 vCPUs (AMD EPYC, Intel Xeon).", "r²SCAN relaxation in our DFT code, 127 runs (168 atoms): 121 to 622 s each on 16 vCPUs (AMD EPYC, Intel Xeon).", "HSE06 single point in our DFT code, 4 runs (168 atoms): 424 to 1,151 s each on 16 vCPUs (AMD EPYC, Intel Xeon)."]}